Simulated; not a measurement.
{"formula": "MnCo2", "space_group": "Cmcm", "property": "electric field gradients and quadrupole couplings", "method": {"name": "r²SCAN", "program": "dft", "known_error": "In our tests on 74 crystals, none a known magnet or with a U, 83 quadrupole couplings lay typically 10% from the measured ones, but small ones can be far off, and in four salts with nearly degenerate d orbitals Fe's Mössbauer splittings were mostly 1.6 to 3 times too large."}, "notes": ["The gradients are for atoms at rest. Vzz is the tensor's principal value of largest size. A coupling is the size of eQVzz/h, for the isotope's tabulated quadrupole moment Q (Stone, IAEA, INDC(NDS)-0833, 2021). A site's number counts its element's sites in the structure's order.", "The gradients are those of the magnetic state, whose order, uneven filling of the orbitals or slight distortion can give a site a gradient or an asymmetry that the structure's symmetry forbids. Where it makes a site's atoms differ, the largest is given. An NQR line leaves out the hyperfine field of that order, which would split it.", "The remaining notes are on the crystal's structure and ground state.", "r²SCAN puts the magnetic metals Cr, Fe and Co too low in energy beside many of their compounds, so one that has been made can seem unstable, most of all where that element is among its competing phases.", "r²SCAN can give a metal moments that are too large, or that the real one lacks, and can choose the wrong order.", "r²SCAN's large moments on Mn made several metals' volumes over 5% too large in our tests."], "caution": "Some of these results are doubtful; see the notes after them.", "values": {"sites": {"Mn": {"Vzz_1e21_V_per_m2": 0.6, "asymmetry": 0.1, "isotope": "55Mn", "quadrupole_coupling_size_MHz": 4.76, "highest_NQR_line_MHz": 1.43}, "Co1": {"Vzz_1e21_V_per_m2": 3.21, "asymmetry": 0.76, "Vzz_axis": "along b", "isotope": "59Co", "quadrupole_coupling_size_MHz": 32.6, "highest_NQR_line_MHz": 6.56}, "Co2": {"Vzz_1e21_V_per_m2": -2.6, "asymmetry": 0.18, "Vzz_axis": "along b", "isotope": "59Co", "quadrupole_coupling_size_MHz": 26.4, "highest_NQR_line_MHz": 5.65}}}, "structure": {"cell": {"a": 2.848, "b": 12.211, "c": 4.041}, "sites": [["Mn", "4c", 0, 0.0811, 0.25], ["Co", "4c", 0, 0.4108, 0.25], ["Co", "4c", 0, 0.7544, 0.25]], "relaxed_in": "r²SCAN", "starting_structure": "a calculated one from the Alexandria database"}, "ground_state": {"method": "r²SCAN", "program": "dft", "energy_above_hull_meV_per_atom": 16, "magnetic_order": "ferromagnetic"}, "notes_on_the_results": {"notes": ["By Löwdin's projections, Co1's d orbitals hold 7.80 electrons, and dxy + dx²−y² − (dxz + dyz)/2 − dz² is +0.12, with z along the axis of Vzz; Co2's d orbitals hold 7.70 electrons, and dxy + dx²−y² − (dxz + dyz)/2 − dz² is −0.08, with z along the axis of Vzz. These counts move charge from anions to cations, so they compare only between sites with like neighbours, and to about 0.03 electron. A positive imbalance makes Vzz more positive, but uneven p orbitals, which aren't counted, often outweigh it.", "At Mn, a coarser mesh of k-points may change the gradient by up to a quarter, or by 0.04 × 10²¹ V/m² where it is small.", "The remaining notes are on the crystal's structure and ground state.", "The crystal's relaxation moved far from the starting structure.", "The crystal lies 16 meV per atom above another structure of this formula, one from our own calculations in space group Cmmm."]}, "run_times": {"this_property": ["r²SCAN single point with electric field gradients, 2 runs (6 atoms, spin-polarised): 72 s (2,880 k-points) and 3.2 min (6,120 k-points) on 16 vCPUs (Intel Xeon).", "r²SCAN single point (6 atoms, 1,296 k-points, spin-polarised): 3.2 min on 4 vCPUs (Intel Xeon).", "Together these used 84 vCPU-minutes."]}}